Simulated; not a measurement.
{"title": "Electromigration: the electrons' wind on dissolved V as it jumps into a vacancy of Au", "method": "Plane-wave PAW DFT, at 570 eV with a Fermi–Dirac smearing of 0.1 eV and no spin–orbit coupling, in a cell of 64 sites at the cold lattice. r²SCAN relaxed this named jump's ends, from shaken starts, and its path, by a nudged elastic band of five images, and searched its start and top for lower electronic states. Other routes through the crystal weren't searched here. On a spline through that band, and with no further relaxation, 23 images (half of them by symmetry) gave self-consistent Hamiltonians on 4×4×4 k-points, which the program projected on s, p and d orbitals on 2×2×2. The highest energy is that of a parabola through the top three. The wind is from our own script, and not from that program. It sets each Hamiltonian into the infinite crystal, solves for the scattered waves at the Fermi level (broadened by 0.06 eV) to all orders, fills them as a current would with one relaxation time for all, in both spins, and sums their work on the atom and its yielding neighbours. Between images it interpolates the Hamiltonians by a cubic, and takes more points of that wherever the force peaks. PBEsol and RPBE take the same path, scaled to each one's own volume of the crystal, and start from the same spin state. In r²SCAN we ran the images again and followed the atom's d shell. A search for lower states, which alone had fewer k-points, gave a further start at the first image and the middle one. Wherever an orbital's filling changed by over 0.2 between two images, or the shell's moment by over 0.5 μB, each one's state started a run at the other, and images were added between them unless both states lasted. The lowest state found is taken at each place, to within 2 meV. Each state has its own cubic, and a switch runs along a straight line between two Hamiltonians. This is a jump in the bulk, whereas atoms in a thin line mostly move along its boundaries and faces.", "our tests": "From cells of 64 sites to ones of 108 or 125, r²SCAN's K changed by 1 to 11% for the own atoms of Al, Cu and Mo, by 9 µΩ·cm (over half of a value near zero) for Rh's, and by 40% for Ni in NiAl. From about 100 sites to twice as many, it changed by 7% for that jump and by 4% for one of Al in CuAl2. Twice as many images changed it by 2% or less for Mn in Cu and Nb in Al3Nb, by 3 and 12 µΩ·cm (17% and nearly all, of values near zero) for Ir in IrAl and Rh in RhSi, and by 6 to 48% for Co in Cu, Rh, Ir, W and Co2Si, whose electronic state seems to switch on the way. A band of 11 images changed it by at most 5% in five crooked jumps, and twice the broadening raised Mo's by 11%. On unrelaxed jumps in PBEsol, a rough second route through the program's own linear response gave the force at the top within about 15% in Cu and Al and 35% in Mo. The single relaxation time is untested, and matters most where electrons and holes nearly cancel.", "lab check": "This method missed its lab check. Against 14 firmly measured effective charges times resistivities, nearly all in noble or simple metals, the main method had the wrong sign in 1 (sodium, whose cold cell distorted), and erred by a factor of 1.7 on average, with a wrong sign counted as tenfold. Against 14 less certain ones it had the wrong sign in 4, and the factor was 3.3. In transition metals its sign was wrong in 3 of 4. Most measurements include the direct force, and laboratories differ severalfold. We found none for Ru, Mo, Rh, Ir, W or a compound.", "host": {"formula": "Au", "structure": "fcc", "space group": "Fm-3m (225)", "a, b and c in r²SCAN, Å": [4.124, 4.124, 4.124]}, "jump": {"sites": "from the Au site to another", "length, Å": 2.92, "in units of a, b and c": [0.0, 0.5, 0.5]}, "result": {"about": "K is the current's work over the whole jump, divided by the jump's length, the charge e and the current density. It's negative where the atom is pushed along the electrons' flow, towards the anode, and K over the metal's resistivity is the wind's part of this jump's effective charge Z*. The field's direct force isn't in it. An element's measured Z* combines all the jumps that carry it through the crystal, and a solute's also has the flow of vacancies around it.", "the wind's coefficient K, in µΩ·cm, for a current along the jump": {"r²SCAN": -132, "PBEsol": -421, "RPBE": -421}, "K with the Fermi level 0.05 eV lower and higher, in r²SCAN": [-122, -143], "direction": "As calculated, with the current along the jump, the wind pushes it along the electrons' flow in each method, and their range is 89% of their mean. This record's doubts may reach the sign too.", "the size of its mean force at 10 MA/cm², in r²SCAN, eV/µm": 0.13, "the highest energy over the start, with no current, eV": {"r²SCAN": 0.72, "PBEsol": 0.99, "RPBE": 0.78}, "rates": {"about": "The common logarithm of (kT/h) exp(−E/kT), per second, for this jump once the vacancy is there, with the highest energy as E. The prefactor is assumed, so it may be a power of ten or two off. In our tests, larger cells changed such barriers by up to 7%, or by up to about 2.5 powers of ten at 105 °C.", "105 °C": {"r²SCAN": 3.3, "PBEsol": -0.3, "RPBE": 2.5}, "400 °C": {"r²SCAN": 7.8, "PBEsol": 5.7, "RPBE": 7.3}}}, "along the path, in r²SCAN": {"the atom's progress along the jump at each image, Å": [-0.02, 0.04, 0.11, 0.19, 0.31, 0.45, 0.61, 0.78, 0.95, 1.13, 1.29, 1.46, 1.62, 1.79, 1.96, 2.14, 2.31, 2.47, 2.61, 2.72, 2.81, 2.88, 2.93], "energy at each image, eV": [0.0, -0.01, 0.0, 0.04, 0.11, 0.2, 0.32, 0.45, 0.57, 0.66, 0.7, 0.72, 0.7, 0.66, 0.57, 0.45, 0.32, 0.2, 0.11, 0.04, 0.0, -0.01, 0.0], "K in each stretch between images, µΩ·cm (none where the atom advances under 0.08 Å, though the work there counts in the whole)": [null, null, -292, -18, -127, -112, -103, -100, -137, -89, -82, -82, -89, -136, -100, -103, -112, -128, -18, -288, null, null], "its nearest atoms in r²SCAN, Å": {"at the start": ["4 Au at 2.78", "1 Au at 2.83", "3 Au at 2.85", "3 Au at 2.86"], "at the top": ["2 Au at 2.62", "2 Au at 2.63", "1 Au at 2.95", "3 Au at 2.96"]}, "its moment at each image, μB": [2.4, 2.4, 2.4, 2.5, 2.5, 2.5, 2.5, 2.5, 2.5, 2.5, 2.5, 2.5, 2.5, 2.5, 2.5, 2.5, 2.5, 2.5, 2.5, 2.5, 2.4, 2.4, 2.4], "the whole defect's resistivity, µΩ·cm per at.%": {"by our script, with Ziman's formula, along the jump": {"at the start": 8.51, "at the middle image": 3.94}, "at the start, as a mean over directions": {"by that formula": 8.05, "by the program's own solver, in r²SCAN": 7.56}}}, "the states of the atom's d shell": {"our tests": "Our tests above were made without following the states. With that, about 30% more images changed r²SCAN's K by at most 2 µΩ·cm (4%) for Co in Cu, Rh, Ir and W. A state that no start or search reaches would still be missed.", "r²SCAN": {"self-consistent runs": 20, "switches in the path's first half": [{"the atom's progress, Å": 0.27, "made": "where the two states' energies cross or tie", "largest change in one orbital's filling (or 0.4 of that in the moment, if more)": 0.54, "its share of K, with its mirror image's, µΩ·cm": 16}, {"the atom's progress, Å": 1.02, "made": "where the two states' energies cross or tie", "largest change in one orbital's filling (or 0.4 of that in the moment, if more)": 0.68, "its share of K, with its mirror image's, µΩ·cm": -4}]}}, "doubts": ["Some of these results are doubtful; see the notes after them."], "series": ["The electrons' wind on dissolved V in conductors for wiring", "The electrons' wind on atoms that jump 2.92 Å into a vacancy of Au"], "structures, in r²SCAN": {"crystal": {"primitive vectors, Å": [[0.0, 2.0622, 2.0622], [2.0622, 0.0, 2.0622], [2.0622, 2.0622, 0.0]], "atoms, Å": ["Au 0 0 0"], "supercell, in primitive vectors": [[4, 0, 0], [0, 4, 0], [0, 0, 4]]}, "the jump's two sites, Å": [[0.0, 0.0, 0.0], [0.0, 2.0622, 2.0622]], "the atom and its nearest at the start, from its first site": ["V -0.004 -0.013 -0.012", "Au -1.888 0.071 2.024", "Au -1.896 2.019 0.071", "Au 1.892 2.02 0.067", "Au 1.897 0.073 2.021", "Au 0 -2.014 -2.016", "Au 2.021 -2.016 0.002", "Au -2.022 -2.027 0.006", "Au -2.025 0 -2.024", "Au 2.022 0.004 -2.028", "Au 0.002 -2.024 2.021", "Au -0.004 2.015 -2.028", "Au -4.107 0.007 0.009", "Au 4.108 0.011 0.008", "Au -0.002 -4.155 0.002", "Au 0 4.131 0.043", "Au -0.001 0 -4.158", "Au 0.004 0.044 4.137"], "the atom and its nearest at the top, from its first site": ["V 0 1.031 1.032", "Au 2.2 2.039 0.02", "Au -2.2 0.023 2.043", "Au 2.202 0.019 2.043", "Au -2.201 2.043 0.02", "Au -0.005 -1.804 1.862", "Au 0.005 3.867 0.199", "Au -0.001 0.195 3.874", "Au 0.001 1.868 -1.812", "Au -2.075 4.068 2.079", "Au 2.075 -2.006 -0.017", "Au -2.075 2.08 4.069", "Au 2.074 -0.018 -2.007", "Au -2.075 -0.015 -2.01", "Au 2.076 2.077 4.072", "Au -2.078 -2.008 -0.018", "Au 2.077 4.07 2.08", "Au 0 4.059 4.06", "Au 0 -1.997 -1.998"]}, "notes_on_the_results": {"doubts": ["The band itself, on fewer k-points, had its top at 0.98 eV.", "In r²SCAN the atom's d shell abruptly changes its filling, so K is rough. The straight line between two Hamiltonians is an assumption, and these runs can't say whether a real atom has such states. ", "In r²SCAN two of its states lie within 0.01 eV at the start or the middle, which is too close to rank surely. The other would give another K, since each state feels its own force, and a switch has a share too.", "The functionals differ widely here. A magnetic defect's scattering depends on how near each puts its spin-split levels to the Fermi level, so the first one's value is no surer than the others'.", "The search found moments, which the wind's runs have, but the path was relaxed without them."]}, "run_times": ["r²SCAN relaxation of the perfect crystal (1 atoms): 6 s on 8 vCPUs (AMD EPYC).", "r²SCAN relaxations and nudged elastic band in the DFT code (63 atoms): 9,890 s on 16 vCPUs (Intel Xeon 6975P-C).", "r²SCAN single points along a jump, with their models in local orbitals, in the DFT code (63 atoms): 6,081 s on 16 vCPUs (Intel Xeon 6975P-C).", "r²SCAN single points along a jump, with their models in local orbitals, in the DFT code (63 atoms): 853 s on one H100.", "PBEsol stresses of the perfect crystal, for its volume, in the DFT code (1 atoms): 8 s on 8 vCPUs (AMD EPYC).", "PBEsol single points along a jump, with their models in local orbitals, in the DFT code (63 atoms): 5,150 s on 16 vCPUs (AMD EPYC 9755).", "RPBE stresses of the perfect crystal, for its volume, in the DFT code (1 atoms): 7 s on 8 vCPUs (AMD EPYC).", "RPBE single points along a jump, with their models in local orbitals, in the DFT code (63 atoms): 4,173 s on 16 vCPUs (Intel Xeon 6975P-C).", "r²SCAN residual resistivity in the DFT code (63 atoms): 811 s on 16 vCPUs (AMD EPYC 9755)."]}